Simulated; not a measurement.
{"subject": "Diffusion of C along the coincidence interface of Mo(110) with N-terminated TiN(111)", "series": ["Solutes and the host's own atoms diffusing along the coincidence interface of Mo(110) with N-terminated TiN(111), in which the moving element changes", "Diffusion of C along interfaces of Mo (bcc), in which the liner or cap changes"], "method": "Plane-wave PAW r²SCAN, at a cutoff of 510 eV, with no spin–orbit coupling, zero-point energy, tunnelling or entropy. The periodic cell has 174 sites and one defect, 7.7 Å from its images. Its size is fixed, as are the atoms at its second interface, 12.5 Å away through the Mo and 8.9 Å on the other side. The perfect crystal's cell has 128 sites, and meshes that are about as dense. A learned potential proposed the defect's forms and the hops between them, some of several atoms at once, from 4.5 Å into the Mo, where heights are negative, to 1.0 Å beyond the interface. The guest wasn't tried on the sites of the TiN or inside that, where it may lie lower. An optimiser of ours then relaxed on r²SCAN's forces the forms that might be lowest, and the forms and saddles of the lowest routes, aiming at 0.03 eV/Å, on 4 k-points and with a Gaussian smearing of 0.25 eV. Those runs had no spin. Hops in which atoms pass from site to site in a ring round the cell were left out. Each relaxed hop was traced from end to end, in steps that move no atom by more than about 1 Å, so a short one may have no points but its ends and its top. No frequencies were calculated. Each energy is a single point on 27 k-points, with a search for lower electronic states, extrapolated from a smearing of 0.15 eV. There the program solves a few k-points and interpolates to the rest, and the search's trials take a coarser mesh. The other methods are such single points on r²SCAN's deciding structures, on 27 k-points, scaled to their own volume of Mo: PBEsol (480 eV, lengths × 0.9932) and RPBE (480 eV, lengths × 1.008). Lengths, charges and moments are r²SCAN's. A route is a chain of hops that carries C on without end, at least partly along the named direction, and its migration barrier is its highest point over that defect's lowest form. Each activation energy counts from the lowest state in its own cell, so where the interface binds the mover it can have a higher one than the crystal and still carry more. An activation energy adds the cost of forming that defect from the lowest state of C in the same cell, with the host's atoms taken from or given to the perfect crystal. C was made to travel only as an interstitial.", "known_errors": "In random cases without a gap, a second search, twice as hard and on another potential, changed the easiest direction's value by 0.03 eV on average (2% of the mean value), and by over 0.1 eV in 4 of 32, and the other direction's by 0.02 eV on average (1% of the mean value), and by over 0.1 eV in 3 of 32. In tests, mostly of metals' grain boundaries, a new search in a cell of about twice the area changed the easiest direction's value by 0.15 eV on average (8% of the mean value), and by over 0.1 eV in 7 of 12, and the other direction's by 0.13 eV on average (6% of the mean value), and by over 0.1 eV in 3 of 11. One ordered boundary or interface at 0 K isn't a real one, which is more disordered and has many routes.", "lab_check": "This sort missed its lab check, of activation energies along wires' interfaces. Differences between liners or caps were off by 0.39 eV, or 128% of their measured size. Real liners and caps are often amorphous, and ours are crystals.", "clean_interface": {"method": "r²SCAN", "surface_cells_of_wire_and_partner": [14, 13], "angle_between_their_shortest_lattice_vectors_deg": 0.8, "wire_strain_percent": 0, "partner_principal_strains_percent": [0.2, -2.7], "wire_thickness_A": 12.5, "partner_thickness_A": 8.9, "wire_atoms_in_a_full_layer": 14, "wire_atoms_added_at_the_interface": -1, "wires_outer_layers": [{"atoms": 13, "spacing_from_the_partners_first_layer_A": 1.27}], "pairs_across_the_interface": {"Mo-N": {"shortest_A": 2.07, "within_2.7_A": {"pairs_per_nm2": 39.7, "mean_A": 2.13}}, "Mo-Ti": {"shortest_A": 2.92, "within_3.77_A": {"pairs_per_nm2": 39.7, "mean_A": 3.05}}}, "work_of_parting_one_layer_within_the_wire_J_m2": 5.84, "found_by": "learned potentials' searches over translations and the number of the wire's atoms, with the lowest forms relaxed in r²SCAN. The orientation and termination were chosen, and the interface was kept sharp."}, "in_the_perfect_crystal": [{"defect": "C on a site", "searched": {"PET-MAD": {"starts": 5, "forms": 1}, "r²SCAN": {"forms": 1}}, "forms": [{"form": "A", "C": {"neighbours_A": {"Mo": [2.12, 2.12, 2.12, 2.12, 2.12]}, "next_atom_beyond_those_A": 3.42, "Voronoi_volume_A3": 13.0, "from_the_nearest_Mo_site_A": 1.31, "Bader_charge_e": -1.35}, "over_the_lowest_form_eV": {"r²SCAN": 0.0}}], "lowest_form_over_the_lowest_state_of_C_here_eV": {"r²SCAN": 1.39, "PBEsol": 1.29, "RPBE": 1.24}}, {"defect": "C as an interstitial", "searched": {"PET-MAD": {"starts": 18, "forms": 1, "paths": 9}, "r²SCAN": {"forms": 1, "paths": 1}}, "forms": [{"form": "A", "C": {"neighbours_A": {"Mo": [1.94, 1.94, 2.18, 2.18, 2.18, 2.18]}, "next_atom_beyond_those_A": 3.54, "Voronoi_volume_A3": 9.2, "Bader_charge_e": -1.55}, "over_the_lowest_form_eV": {"r²SCAN": 0.0}}], "lowest_form_over_the_lowest_state_of_C_here_eV": {"r²SCAN": 0.0, "PBEsol": 0.0, "RPBE": 0.0}, "main_hops": [{"hop": 1, "between_forms": ["A", "A"], "atoms_that_move_A": [["C", 1.58]], "C_at_the_top": {"neighbours_A": {"Mo": [1.98, 1.99, 1.99, 1.99]}, "next_atom_beyond_those_A": 2.82, "Voronoi_volume_A3": 10.2, "Bader_charge_e": -1.39}, "top_over_its_two_ends_eV": {"r²SCAN": [1.32, 1.32]}, "top_over_the_lowest_form_eV": {"r²SCAN": 1.32}}], "lowest_route_in_any_direction": {"hops_in_a_repeat": 2, "repeat_A": 3.15, "highest_hop": 1, "migration_barrier_eV": {"r²SCAN": 1.32, "PBEsol": 1.33, "RPBE": 1.24}}}], "at_the_interface": [{"defect": "C on a site", "searched": {"PET-MAD": {"starts": 43, "forms": 27}, "r²SCAN": {"forms": 1}}, "forms": [{"form": "A", "C": {"height_A": -1.62, "neighbours_A": {"Mo": [2.07, 2.09, 2.13, 2.13, 2.15]}, "next_atom_beyond_those_A": 2.84, "Voronoi_volume_A3": 11.7, "from_the_nearest_Mo_site_A": 1.58, "Bader_charge_e": -1.38}, "over_the_lowest_form_eV": {"r²SCAN": 0.0}}], "lowest_form_over_the_lowest_state_of_C_here_eV": {"r²SCAN": 1.27, "PBEsol": 1.62, "RPBE": 1.14}}, {"defect": "C as an interstitial", "searched": {"PET-MAD": {"starts": 224, "forms": 104, "paths": 794}, "r²SCAN": {"forms": 23, "paths": 23, "further_tops_looked_at": 27}}, "forms": [{"form": "A", "C": {"height_A": -1.77, "neighbours_A": {"Mo": [2.04, 2.06, 2.11, 2.11, 2.12, 2.18]}, "next_atom_beyond_those_A": 2.86, "Voronoi_volume_A3": 9.3, "Bader_charge_e": -1.57}, "over_the_lowest_form_eV": {"r²SCAN": 0.0}}, {"form": "B", "C": {"height_A": -1.77, "neighbours_A": {"Mo": [2.03, 2.07, 2.09, 2.11, 2.13, 2.18]}, "next_atom_beyond_those_A": 2.87, "Voronoi_volume_A3": 9.3, "Bader_charge_e": -1.57}, "over_the_lowest_form_eV": {"r²SCAN": 0.04}}, {"form": "C", "C": {"height_A": -1.77, "neighbours_A": {"Mo": [2.04, 2.06, 2.09, 2.13, 2.13, 2.18]}, "next_atom_beyond_those_A": 2.85, "Voronoi_volume_A3": 9.3, "Bader_charge_e": -1.57}, "over_the_lowest_form_eV": {"r²SCAN": 0.07}}, {"form": "D", "C": {"height_A": -1.77, "neighbours_A": {"Mo": [2.01, 2.07, 2.09, 2.11, 2.14, 2.18]}, "next_atom_beyond_those_A": 2.89, "Voronoi_volume_A3": 9.3, "Bader_charge_e": -1.57}, "over_the_lowest_form_eV": {"r²SCAN": 0.19}}, {"form": "E", "C": {"height_A": -1.77, "neighbours_A": {"Mo": [2.0, 2.06, 2.1, 2.11, 2.16, 2.19]}, "next_atom_beyond_those_A": 2.89, "Voronoi_volume_A3": 9.3, "Bader_charge_e": -1.57}, "over_the_lowest_form_eV": {"r²SCAN": 0.45}}, {"form": "F", "C": {"height_A": -1.78, "neighbours_A": {"Mo": [1.98, 2.04, 2.11, 2.12, 2.18, 2.2]}, "next_atom_beyond_those_A": 2.87, "Voronoi_volume_A3": 9.3, "Bader_charge_e": -1.57}, "over_the_lowest_form_eV": {"r²SCAN": 0.78}}, {"form": "G", "C": {"height_A": -1.79, "neighbours_A": {"Mo": [1.96, 2.03, 2.11, 2.14, 2.21, 2.21]}, "next_atom_beyond_those_A": 2.84, "Voronoi_volume_A3": 9.4, "Bader_charge_e": -1.57}, "over_the_lowest_form_eV": {"r²SCAN": 1.19}}, {"form": "H", "C": {"height_A": -1.8, "neighbours_A": {"Mo": [1.96, 1.97, 2.14, 2.17, 2.22, 2.22]}, "next_atom_beyond_those_A": 2.59, "Voronoi_volume_A3": 9.3, "Bader_charge_e": -1.52}, "over_the_lowest_form_eV": {"r²SCAN": 1.21}}, {"form": "I", "C": {"height_A": -1.8, "neighbours_A": {"Mo": [1.94, 1.95, 2.18, 2.21, 2.23, 2.23]}, "next_atom_beyond_those_A": 2.6, "Voronoi_volume_A3": 9.4, "Bader_charge_e": -1.51}, "over_the_lowest_form_eV": {"r²SCAN": 1.49}}, {"form": "J", "C": {"height_A": -1.8, "neighbours_A": {"Mo": [1.93, 1.93, 2.21, 2.23, 2.23, 2.25]}, "next_atom_beyond_those_A": 2.61, "Voronoi_volume_A3": 9.6, "Bader_charge_e": -1.5}, "over_the_lowest_form_eV": {"r²SCAN": 1.74}}, {"form": "K", "C": {"height_A": -1.81, "neighbours_A": {"Mo": [1.91, 1.91]}, "next_atom_beyond_those_A": 2.23, "Voronoi_volume_A3": 9.7, "Bader_charge_e": -1.48}, "over_the_lowest_form_eV": {"r²SCAN": 2.03}}], "lowest_form_over_the_lowest_state_of_C_here_eV": {"r²SCAN": 0.0, "PBEsol": 0.0, "RPBE": 0.0}, "main_hops": [{"hop": 1, "between_forms": ["F", "I"], "atoms_that_move_A": [["C", 1.48]], "C_at_the_top": {"height_A": -1.86, "neighbours_A": {"Mo": [1.96, 1.98, 1.99, 2.13]}, "next_atom_beyond_those_A": 2.69, "Voronoi_volume_A3": 10.3, "Bader_charge_e": -1.4}, "top_over_its_two_ends_eV": {"r²SCAN": [1.62, 0.92]}, "top_over_the_lowest_form_eV": {"r²SCAN": 2.4}}, {"hop": 2, "between_forms": ["E", "J"], "atoms_that_move_A": [["C", 1.49]], "C_at_the_top": {"height_A": -1.87, "neighbours_A": {"Mo": [1.93, 1.95, 2.01, 2.16]}, "next_atom_beyond_those_A": 2.68, "Voronoi_volume_A3": 10.3, "Bader_charge_e": -1.39}, "top_over_its_two_ends_eV": {"r²SCAN": [1.96, 0.67]}, "top_over_the_lowest_form_eV": {"r²SCAN": 2.41}}, {"hop": 3, "between_forms": ["H", "G"], "atoms_that_move_A": [["C", 1.47]], "C_at_the_top": {"height_A": -1.78, "neighbours_A": {"Mo": [1.97, 1.99, 2.04, 2.08]}, "next_atom_beyond_those_A": 2.62, "Voronoi_volume_A3": 10.3, "Bader_charge_e": -1.4}, "top_over_its_two_ends_eV": {"r²SCAN": [1.22, 1.24]}, "top_over_the_lowest_form_eV": {"r²SCAN": 2.43}}, {"hop": 4, "between_forms": ["D", "K"], "atoms_that_move_A": [["C", 1.5]], "C_at_the_top": {"height_A": -1.71, "neighbours_A": {"Mo": [1.92, 1.97, 2.04, 2.26, 2.28]}, "next_atom_beyond_those_A": 2.54, "Voronoi_volume_A3": 10.3, "Bader_charge_e": -1.36}, "top_over_its_two_ends_eV": {"r²SCAN": [2.28, 0.44]}, "top_over_the_lowest_form_eV": {"r²SCAN": 2.47}}], "lowest_route_along_[-111]": {"hops_in_a_repeat": 20, "repeat_A": {"[-111]": 3.64, "[1-12]": 28.3}, "highest_hop": 4, "migration_barrier_eV": {"r²SCAN": 2.47, "PBEsol": 2.43, "RPBE": 2.29}}, "lowest_route_along_[1-12]": {"hops_in_a_repeat": 20, "repeat_A": {"[-111]": 3.64, "[1-12]": 28.3}, "highest_hop": 4, "migration_barrier_eV": {"r²SCAN": 2.47, "PBEsol": 2.43, "RPBE": 2.29}}}], "result": {"in the perfect crystal": {"carried_in_r²SCAN_by": "C as an interstitial", "activation_energy_eV": {"r²SCAN": 1.32, "PBEsol": 1.33, "RPBE": 1.24}}, "along [-111]": {"carried_in_r²SCAN_by": "C as an interstitial", "activation_energy_eV": {"r²SCAN": 2.47, "PBEsol": 2.43, "RPBE": 2.29}}, "along [1-12]": {"carried_in_r²SCAN_by": "C as an interstitial", "activation_energy_eV": {"r²SCAN": 2.47, "PBEsol": 2.43, "RPBE": 2.29}}, "segregation_energy_eV_negative_if_bound": {"r²SCAN": -1.72, "PBEsol": -1.59, "RPBE": -1.5}, "easiest_top_over_the_lowest_state_in_the_perfect_crystal_eV": {"r²SCAN": 0.75, "PBEsol": 0.84, "RPBE": 0.79}, "easiest_direction_less_the_perfect_crystal_eV": {"r²SCAN": 1.15, "PBEsol": 1.09, "RPBE": 1.04}, "agreement": "The methods agree on the sign. In r²SCAN, PBEsol and RPBE the activation energy is higher along the interface. They span 0.11 eV, or 10% of the largest.", "with_the_segregation_energy_counted": {"about": "That difference plus the segregation energy is the change in the activation energy of the flux of C, while it's dilute and in equilibrium with the perfect crystal. A strongly bound one soon fills its sites, and then gains less.", "easiest_direction_less_the_perfect_crystal_eV": {"r²SCAN": -0.57, "PBEsol": -0.49, "RPBE": -0.45}, "agreement": "The methods agree on the sign. In r²SCAN, PBEsol and RPBE that flux has a lower activation energy along the interface. They span 0.12 eV, or 21% of the largest."}, "log10_rates": {"about": "The common logarithm of (kT/h) exp(−E/kT), per second, with that activation energy as E. The prefactor is assumed, and entropies and correlation are left out, so it may be off by a few powers of ten.", "at_100_C": {"easiest direction": {"r²SCAN": -20.5, "PBEsol": -19.9, "RPBE": -18.0, "spread": 2.5}, "perfect crystal": {"r²SCAN": -4.9, "PBEsol": -5.1, "RPBE": -3.9, "spread": 1.2}}, "at_400_C": {"easiest direction": {"r²SCAN": -5.3, "PBEsol": -5.0, "RPBE": -4.0, "spread": 1.3}, "perfect crystal": {"r²SCAN": 3.3, "PBEsol": 3.2, "RPBE": 3.9, "spread": 0.7}}}}, "structures": {"of": "C as an interstitial, at the interface, relaxed in r²SCAN", "cell_A": [[7.2762, 2.5725, 0.0], [-1.819, 12.8626, 0.0], [-0.2757, -3.5504, 21.373]], "interface_at_z_A": 10.69, "symbols": "Mo Mo Mo Mo Mo Mo Mo Mo Mo Mo Mo Mo Mo Mo Ti Ti Ti Ti Ti Ti Ti Ti Ti Ti Ti Ti Ti N N N N N N N N N N N N N Mo Mo Mo Mo Mo Mo Mo Mo Mo Mo Mo Mo Mo Mo Mo Mo Mo Mo Mo Mo Mo Mo Mo Mo Mo Mo Mo Mo Mo Mo Mo Mo Mo Mo Mo Mo Mo Mo Mo Mo Mo Mo Mo Mo Mo Mo Mo Mo Mo Mo Mo Mo Mo Mo Mo Mo Mo Mo Mo Mo Mo Mo Mo Mo Mo Mo Mo Mo Mo N N N N N N N N N N N N N Ti Ti Ti Ti Ti Ti Ti Ti Ti Ti Ti Ti Ti N N N N N N N N N N N N N Ti Ti Ti Ti Ti Ti Ti Ti Ti Ti Ti Ti Ti N N N N N N N N N N N N N C", "lowest_form_A": [[0.17, -1.53, 20.12], [2.06, 1.15, 20.24], [1.33, 3.85, 20.05], [0.17, 6.25, 20.3], [-0.51, 8.81, 20.2], [4.74, 1.13, 20.18], [4.04, 3.88, 20.07], [2.88, 6.5, 20.07], [2.16, 9.01, 20.38], [2.93, -1.48, 20.13], [-0.61, 1.15, 20.23], [5.77, 6.43, 20.09], [4.79, 8.9, 20.29], [3.94, 11.4, 20.16], [2.83, 3.33, 17.45], [4.36, 0.82, 17.39], [-0.11, 3.31, 17.48], [1.45, 0.79, 17.41], [2.94, -1.74, 17.41], [2.66, 8.5, 17.61], [5.78, 3.34, 17.44], [0.02, -1.74, 17.38], [-0.28, 8.52, 17.5], [1.27, 5.95, 17.57], [4.05, 11.1, 17.44], [5.62, 8.5, 17.55], [4.22, 5.9, 17.51], [1.36, 2.38, 18.62], [2.94, -0.0, 18.64], [5.66, 4.89, 18.73], [-0.02, -0.08, 18.58], [1.49, -2.5, 18.74], [1.12, 7.73, 18.94], [4.29, 2.44, 18.58], [5.9, 0.07, 18.74], [5.4, 10.4, 18.83], [-0.1, 4.89, 18.77], [2.53, 10.4, 18.79], [4.31, 7.5, 18.8], [2.76, 4.92, 18.72], [6.91, 3.46, 1.04], [1.47, 3.45, 1.0], [0.53, 6.07, 1.0], [-0.38, 8.6, 1.1], [-1.29, 11.2, 1.11], [4.18, 3.46, 1.03], [3.26, 6.07, 0.97], [2.37, 8.63, 1.01], [1.45, 11.18, 1.12], [2.34, 0.9, 1.07], [6.0, 6.05, 0.97], [5.08, 8.65, 1.01], [4.18, 11.17, 1.1], [3.27, 13.79, 1.14], [2.34, 12.49, 3.31], [5.97, 2.21, 3.29], [5.08, 4.78, 3.26], [4.2, 7.34, 3.25], [3.28, 9.91, 3.29], [-0.39, 12.49, 3.29], [0.52, 2.21, 3.27], [-0.35, 4.77, 3.24], [6.01, 9.9, 3.28], [5.07, 12.48, 3.32], [3.24, 2.21, 3.29], [2.37, 4.78, 3.25], [1.47, 7.34, 3.27], [0.54, 9.9, 3.31], [1.42, 11.2, 5.5], [3.25, 13.76, 5.5], [4.18, 3.51, 5.49], [3.29, 6.07, 5.49], [2.36, 8.63, 5.48], [-1.3, 11.19, 5.49], [6.91, 3.5, 5.48], [6.02, 6.07, 5.51], [5.1, 8.64, 5.47], [4.16, 11.2, 5.5], [2.35, 0.92, 5.5], [1.47, 3.5, 5.49], [0.55, 6.05, 5.48], [-0.4, 8.64, 5.48], [0.46, 9.91, 7.75], [2.27, 12.45, 7.74], [3.28, 2.18, 7.7], [2.52, 4.85, 7.77], [1.35, 7.45, 7.67], [5.01, 12.44, 7.75], [5.97, 2.16, 7.69], [5.24, 4.79, 7.74], [4.25, 7.37, 7.75], [3.23, 9.91, 7.74], [1.38, -0.41, 7.72], [0.62, 2.24, 7.74], [-0.27, 4.83, 7.72], [-1.3, 7.33, 7.75], [-0.24, 8.45, 10.02], [1.29, 11.04, 10.01], [1.58, 0.74, 10.07], [2.82, 3.29, 10.06], [1.11, 5.86, 10.02], [4.17, 11.03, 10.03], [4.57, 0.79, 10.05], [4.29, 5.77, 10.07], [2.64, 8.51, 10.0], [-1.59, 11.06, 10.01], [5.84, 3.27, 10.08], [-0.13, 3.31, 10.07], [5.57, 8.44, 10.06], [4.17, 12.77, 11.3], [5.6, 10.17, 11.34], [3.05, -0.07, 11.29], [2.7, 10.18, 11.34], [4.12, 7.6, 11.34], [5.74, 5.04, 11.39], [-0.2, 10.19, 11.31], [1.22, 7.6, 11.33], [2.72, 5.07, 11.33], [4.33, 2.53, 11.31], [-0.24, 5.04, 11.38], [1.37, 2.52, 11.33], [0.07, -0.06, 11.3], [5.85, 1.65, 12.52], [-1.71, 9.33, 12.57], [2.9, 1.66, 12.54], [2.64, 11.91, 12.54], [4.15, 9.32, 12.61], [5.66, 6.78, 12.62], [1.52, -0.93, 12.52], [1.22, 9.33, 12.6], [2.73, 6.77, 12.6], [4.26, 4.22, 12.59], [-0.2, 6.76, 12.62], [1.32, 4.21, 12.61], [-0.07, 1.67, 12.57], [4.4, 0.77, 13.72], [4.11, 11.05, 13.78], [1.46, 0.77, 13.73], [1.18, 11.06, 13.76], [2.69, 8.48, 13.81], [4.21, 5.92, 13.81], [0.07, -1.8, 13.74], [-0.24, 8.48, 13.8], [1.27, 5.92, 13.81], [2.83, 3.35, 13.77], [5.61, 8.49, 13.82], [-0.12, 3.35, 13.8], [5.78, 3.34, 13.75], [4.33, 2.49, 14.98], [5.88, -0.09, 15.0], [1.39, 2.48, 14.99], [2.95, -0.09, 14.98], [2.65, 10.19, 15.05], [4.16, 7.62, 15.09], [0.01, -0.09, 14.98], [-0.28, 10.19, 15.02], [1.24, 7.62, 15.1], [2.76, 5.05, 15.03], [5.59, 10.2, 15.07], [-0.18, 5.05, 15.07], [5.71, 5.04, 15.01], [2.88, 1.64, 16.19], [4.42, -0.93, 16.22], [-0.06, 1.63, 16.21], [1.49, -0.93, 16.19], [1.2, 9.35, 16.3], [2.72, 6.77, 16.34], [5.82, 1.64, 16.18], [-1.74, 9.35, 16.25], [-0.21, 6.77, 16.34], [1.32, 4.2, 16.28], [4.12, 9.34, 16.34], [5.66, 6.77, 16.31], [4.27, 4.2, 16.24], [2.74, 6.62, 8.92]], "top_of_the_easiest_route_A": [[0.17, -1.53, 20.12], [2.06, 1.15, 20.24], [1.33, 3.85, 20.05], [0.17, 6.25, 20.3], [-0.51, 8.81, 20.2], [4.74, 1.13, 20.18], [4.04, 3.88, 20.07], [2.88, 6.5, 20.07], [2.16, 9.01, 20.38], [2.93, -1.48, 20.13], [-0.61, 1.15, 20.23], [5.77, 6.43, 20.09], [4.79, 8.9, 20.29], [3.94, 11.4, 20.16], [2.83, 3.33, 17.45], [4.36, 0.82, 17.39], [-0.11, 3.31, 17.48], [1.45, 0.79, 17.41], [2.94, -1.74, 17.41], [2.66, 8.5, 17.61], [5.78, 3.34, 17.44], [0.02, -1.74, 17.38], [-0.28, 8.52, 17.5], [1.27, 5.95, 17.57], [4.05, 11.1, 17.44], [5.62, 8.5, 17.55], [4.22, 5.9, 17.51], [1.36, 2.38, 18.62], [2.94, -0.0, 18.64], [5.66, 4.89, 18.73], [-0.02, -0.08, 18.58], [1.49, -2.5, 18.74], [1.12, 7.73, 18.94], [4.29, 2.44, 18.58], [5.9, 0.07, 18.74], [5.4, 10.4, 18.83], [-0.1, 4.89, 18.77], [2.53, 10.4, 18.79], [4.31, 7.5, 18.8], [2.76, 4.92, 18.72], [6.91, 3.42, 1.03], [1.47, 3.42, 0.99], [0.53, 6.05, 0.99], [-0.38, 8.59, 1.09], [-1.29, 11.17, 1.11], [4.18, 3.42, 1.02], [3.25, 6.04, 0.95], [2.37, 8.61, 1.01], [1.44, 11.15, 1.12], [2.35, 0.87, 1.07], [6.0, 6.02, 0.96], [5.08, 8.63, 1.0], [4.18, 11.15, 1.1], [3.27, 13.76, 1.14], [2.34, 12.43, 3.32], [5.97, 2.15, 3.29], [5.07, 4.71, 3.23], [4.2, 7.29, 3.21], [3.26, 9.86, 3.29], [-0.4, 12.43, 3.3], [0.52, 2.14, 3.25], [-0.36, 4.72, 3.21], [6.01, 9.86, 3.27], [5.07, 12.43, 3.33], [3.24, 2.14, 3.28], [2.34, 4.72, 3.21], [1.46, 7.3, 3.25], [0.53, 9.86, 3.31], [1.42, 11.12, 5.52], [3.24, 13.69, 5.51], [4.17, 3.42, 5.45], [3.24, 5.95, 5.37], [2.35, 8.56, 5.47], [-1.31, 11.12, 5.51], [6.89, 3.41, 5.48], [6.05, 5.97, 5.42], [5.11, 8.59, 5.41], [4.15, 11.13, 5.52], [2.34, 0.84, 5.5], [1.44, 3.42, 5.45], [0.54, 6.0, 5.47], [-0.39, 8.56, 5.52], [0.49, 9.81, 7.77], [2.26, 12.4, 7.76], [3.23, 2.14, 7.69], [2.42, 4.76, 7.68], [1.47, 7.29, 7.72], [5.0, 12.37, 7.78], [5.92, 2.11, 7.71], [5.16, 4.68, 7.72], [4.28, 7.13, 7.34], [3.2, 9.81, 7.75], [1.35, -0.48, 7.73], [0.55, 2.15, 7.71], [-0.26, 4.74, 7.7], [-1.27, 7.23, 7.78], [-0.22, 8.46, 10.05], [1.29, 11.07, 10.02], [1.61, 0.78, 10.05], [2.83, 3.33, 10.06], [1.2, 5.87, 10.04], [4.18, 11.09, 10.07], [4.56, 0.82, 10.04], [4.11, 6.08, 10.0], [2.58, 8.57, 10.18], [-1.59, 11.06, 10.01], [5.88, 3.33, 10.09], [-0.15, 3.31, 10.04], [5.64, 8.54, 10.19], [4.16, 12.81, 11.3], [5.61, 10.23, 11.4], [3.05, -0.06, 11.29], [2.68, 10.25, 11.39], [4.14, 7.67, 11.47], [5.63, 5.16, 11.29], [-0.2, 10.21, 11.33], [1.19, 7.6, 11.4], [2.75, 5.12, 11.3], [4.36, 2.58, 11.29], [-0.17, 5.04, 11.39], [1.37, 2.56, 11.3], [0.09, -0.04, 11.28], [5.85, 1.68, 12.52], [-1.72, 9.36, 12.58], [2.9, 1.7, 12.52], [2.64, 11.95, 12.56], [4.14, 9.36, 12.67], [5.66, 6.79, 12.63], [1.51, -0.9, 12.53], [1.2, 9.36, 12.65], [2.72, 6.78, 12.65], [4.27, 4.27, 12.55], [-0.2, 6.78, 12.66], [1.33, 4.24, 12.6], [-0.06, 1.69, 12.53], [4.4, 0.81, 13.72], [4.11, 11.08, 13.8], [1.46, 0.8, 13.72], [1.17, 11.09, 13.77], [2.68, 8.5, 13.84], [4.21, 5.94, 13.82], [0.06, -1.78, 13.74], [-0.24, 8.5, 13.83], [1.27, 5.93, 13.84], [2.84, 3.38, 13.75], [5.61, 8.5, 13.85], [-0.11, 3.37, 13.79], [5.78, 3.38, 13.73], [4.34, 2.51, 14.97], [5.88, -0.07, 15.01], [1.38, 2.49, 14.98], [2.95, -0.07, 14.99], [2.65, 10.22, 15.07], [4.17, 7.64, 15.1], [0.01, -0.06, 14.98], [-0.29, 10.22, 15.04], [1.25, 7.64, 15.12], [2.77, 5.06, 15.04], [5.59, 10.22, 15.09], [-0.17, 5.06, 15.08], [5.71, 5.06, 15.0], [2.88, 1.65, 16.18], [4.42, -0.91, 16.22], [-0.06, 1.64, 16.21], [1.48, -0.91, 16.19], [1.2, 9.35, 16.31], [2.72, 6.77, 16.35], [5.82, 1.66, 16.18], [-1.74, 9.37, 16.26], [-0.21, 6.77, 16.35], [1.32, 4.21, 16.29], [4.12, 9.35, 16.34], [5.66, 6.77, 16.31], [4.27, 4.21, 16.24], [4.07, 8.12, 8.97]]}, "run_times": ["search for forms and paths on the learned potential PET-MAD, 20 runs (128 to 175 atoms): 2 to 2,753 s each on 8 vCPUs (AMD EPYC, Intel Xeon).", "search for forms and paths on the learned potential PET-MAD (175 atoms): 10,844 s on 16 vCPUs (AMD EPYC).", "force constants on the learned potential PET-MAD, from which DFT's optimiser starts, 13 runs (174 to 175 atoms): 50 to 355 s each on 8 vCPUs (AMD EPYC, Intel Xeon).", "r²SCAN relaxations of forms, paths and saddles in the DFT code, 18 runs (174 to 175 atoms): 12 to 237 s each on one H100.", "r²SCAN single point, with a search for lower electronic states, in the DFT code, 19 runs (128 to 175 atoms): 37 to 61 s each on one H100.", "PBEsol stresses of the perfect crystal, for its lattice, in the DFT code (1 atoms): 5 s on 16 vCPUs (AMD EPYC).", "PBEsol single point, with a search for lower electronic states, in the DFT code, 8 runs (128 to 175 atoms): 28 to 35 s each on one H100.", "RPBE stresses of the perfect crystal, for its lattice, in the DFT code (1 atoms): 4 s on 16 vCPUs (AMD EPYC).", "RPBE single point, with a search for lower electronic states, in the DFT code, 8 runs (128 to 175 atoms): 18 to 33 s each on one H100.", "r²SCAN single point, with a search for lower electronic states, in the DFT code (174 atoms): 44 s on one H200.", "PBEsol single point, with a search for lower electronic states, in the DFT code (174 atoms): 28 s on one H200.", "RPBE single point, with a search for lower electronic states, in the DFT code (174 atoms): 24 s on one H200.", "r²SCAN relaxations of forms, paths and saddles in the DFT code, 3 runs (128 to 129 atoms): 599 to 1,264 s each on 8 vCPUs (Intel Xeon).", "r²SCAN single point, with a search for lower electronic states, in the DFT code (128 atoms): 387 s on 16 vCPUs (AMD EPYC).", "PBEsol single point, with a search for lower electronic states, in the DFT code (128 atoms): 217 s on 16 vCPUs (AMD EPYC).", "RPBE single point, with a search for lower electronic states, in the DFT code (128 atoms): 160 s on 16 vCPUs (AMD EPYC)."]}